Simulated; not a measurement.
{"formula": "NbCoSi", "space_group": "Pnma", "property": "surface energy and work function", "of": {"face": "(0 0 1)", "termination": "Nb, with Si at 0.45 Å beneath it as cut"}, "method": {"name": "r²SCAN on a slab", "program": "dft", "known_error": "In our r²SCAN tests, work functions were 0.2 eV too low on average and up to 0.7 (37 faces of 16 crystals), and five elements' mean surface energies within 21% of measurement; compounds' are untested."}, "notes": ["The slab has no spin, so any moment that Co would take up at the face is left out.", "The surface stress is rough: in our test on one face of a metal, it went from 0.8 to 1.9 N/m with the mesh and the thickness.", "The cut breaks 26.5 Nb–Co (2.74 to 2.78 Å), 17.7 Nb–Si (2.64 Å), 8.8 Co–Si (2.39 Å) and 8.8 Nb–Nb (3.26 Å) bonds per nm², for the two new faces together.", "The slab is bare and stoichiometric. A learned potential (PET-OMat) chose its cut and starting positions, from which r²SCAN relaxed it. A reconstruction may have been missed, and no other thickness was tried."], "structure": {"cell": {"a": 6.214, "b": 3.638, "c": 6.998}, "sites": [["Nb", "4c", 0.0192, 0.25, 0.1805], ["Co", "4c", 0.14, 0.25, 0.5634], ["Si", "4c", 0.276, 0.25, 0.8835]], "relaxed_in": "r²SCAN", "starting_structure": "a calculated one from the Materials Project", "slab": {"atoms": 24, "thickness_A": 14.0, "surface_cell": {"a": 3.64, "b": 6.21, "gamma": 90.0}}}, "values": {"surface_energy_J_per_m2": 3.31, "work_function_eV": 3.99, "tensile_surface_stress_averaged_over_directions_N_per_m": 3.1, "outer_atoms_move_out_from_slab_middle_A": {"Nb": -0.17}}, "ground_state": {"method": "r²SCAN", "program": "dft", "energy_above_hull_meV_per_atom": 0, "magnetic_order": "none"}, "notes_on_the_results": {"notes": ["Another cut of this face gives 3.05 J/m²."]}, "run_times": {"this_property": ["The learned potential PET-OMat, first guess at the structure, which DFT may not use (12 atoms): 13 s on 4 vCPUs (AMD EPYC).", "The learned potential PET-OMat, screening and relaxations of candidate slabs, 3 runs (at most 112 atoms): from 41 s (1 face) to 3.0 min (13 faces) on 16 vCPUs (Intel Xeon), summing to 4.6 min.", "r²SCAN relaxation in a fixed cell, 4 runs (cell with vacuum): from 22 s (24 atoms, 60 k-points, 4 steps) to 79 s (60 atoms, 24 k-points, 5 steps) on 16 vCPUs (AMD EPYC), summing to 2.9 min.", "r²SCAN single point, 7 runs: from 16 s (12 atoms, 1,350 k-points) to 70 s (60 atoms, 48 k-points, cell with vacuum) on 16 vCPUs (AMD EPYC), summing to 3.7 min.", "Together these used 3.0 vCPU-hours.", "These runs were for 4 cuts of its faces together."]}}